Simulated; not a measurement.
{"formula": "Ca3Ga2N4", "space_group": "C2/m", "property": "band gap", "method": {"name": "HSE06, without phonons or spin–orbit coupling, but for the values that name the coupling", "program": "dft", "known_error": "In our tests on 150 semiconductors to which it gave 1 to 4 eV, HSE06 missed the measured gap by 0.3 eV on average, and was up to about 1 eV too narrow in ionic ones."}, "caution": "The crystal's structure or ground state is in some doubt; see the notes after the results.", "structure": {"cell": {"a": 11.468, "b": 3.413, "c": 8.665, "beta": 130.07}, "sites": [["Ca", "2a", 0, 0, 0], ["Ca", "4i", 0.1781, 0, 0.7915], ["Ga", "4i", 0.3649, 0, 0.6429], ["N", "4i", 0.2401, 0, 0.3488], ["N", "4i", 0.4246, 0, 0.1304]], "relaxed_in": "r²SCAN", "starting_structure": "a calculated one from the Alexandria database"}, "values": {"band_gap_eV": 2.12, "gap_type": "direct", "valence_top_at": "Γ", "conduction_bottom_at": "Γ", "least_direct_gap_eV": 2.12, "band_gap_with_spin_orbit_eV": 2.12}, "ground_state": {"method": "r²SCAN", "program": "dft", "energy_above_hull_meV_per_atom": 15, "band_gap_eV": 1.45, "magnetic_order": "none"}, "notes_on_the_results": {"notes": ["Spin–orbit coupling doesn't change the gap in r²SCAN on this structure, and so is taken not to change HSE06's.", "The remaining notes are on the crystal's structure and ground state.", "The crystal lies 15 meV per atom above another structure of this formula, a measured one (COD 4323350) in space group C2/c."]}, "run_times": {"this_property": ["HSE06 single point with band energies (9 atoms, 135 k-points, bands at 3 k-points): 19 s on 16 vCPUs (AMD EPYC).", "r²SCAN+SOC single point with band energies (9 atoms, 81 k-points, with a search for the band edges over many further k-points): 11 s on 16 vCPUs (AMD EPYC).", "Together these used 8.0 vCPU-minutes.", "Of these, the runs added for a study of the band edges with spin–orbit coupling (methods run: r²SCAN+SOC) used 2.9 vCPU-minutes.", "A calculation may also rest on runs that weren't added for it."]}}